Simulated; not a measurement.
{"subject": "Diffusion of Re along the Σ5 (210)[001] symmetric tilt boundary of Mo (bcc)", "series": ["Solutes and the host's own atoms diffusing along the Σ5 (210)[001] symmetric tilt boundary of Mo (bcc), in which the moving element changes", "Diffusion of Re along grain boundaries of Mo (bcc), in which the boundary changes", "Diffusion of Re along the Σ5 (210)[001] symmetric tilt boundary of metals, in which the host changes"], "method": "Plane-wave PAW r²SCAN, at a cutoff of 450 eV, with no spin–orbit coupling, zero-point energy, tunnelling or entropy. The periodic cell has 146 sites and one defect, 7.0 Å from its images. Its size is fixed, as are the atoms at its second boundary, 13.1 Å away. The perfect crystal's cell has 128 sites, and meshes that are about as dense. A learned potential proposed the defect's forms and the hops between them, some of several atoms at once, within about 4.5 Å of the boundary. An optimiser of ours then relaxed on r²SCAN's forces the forms that might be lowest, and the forms and saddles of the lowest routes, aiming at 0.03 eV/Å, on 4 k-points and with a Gaussian smearing of 0.25 eV. Those runs had no spin. It passed by those of the host's hops that the potential, corrected by the case's DFT results, put about 0.3 eV or more under their route's top. For some lesser hop it found only a path that stays under the route's top, and no saddle. Hops in which atoms pass from site to site in a ring round the cell were left out. Each relaxed hop was traced from end to end, in steps that move no atom by more than about 1 Å, so a short one may have no points but its ends and its top. No frequencies were calculated. Each energy is a single point on 24 k-points, with a search for lower electronic states, extrapolated from a smearing of 0.15 eV. There the program solves a few k-points and interpolates to the rest, and the search's trials take a coarser mesh. The other methods are such single points on r²SCAN's deciding structures, on 24 k-points, scaled to their own volume of Mo: PBEsol (330 eV, lengths × 0.9932) and RPBE (330 eV, lengths × 1.008). Lengths, charges and moments are r²SCAN's. A route is a chain of hops that carries Re on without end, at least partly along the named direction, and its migration barrier is its highest point over that defect's lowest form. A guest and its vacancy or extra atom travel together, within about half the cell's width, so routes on which they part are left out. Each activation energy counts from the lowest state in its own cell, so where the boundary binds the mover it can have a higher one than the crystal and still carry more. An activation energy adds the cost of forming that defect from the lowest state of Re in the same cell, with the host's atoms taken from or given to the perfect crystal.", "known_errors": "In random cases without a gap, a second search, twice as hard and on another potential, changed the easiest direction's value by 0.03 eV on average (2% of the mean value), and by over 0.1 eV in 4 of 32, and the other direction's by 0.02 eV on average (1% of the mean value), and by over 0.1 eV in 3 of 32. In tests, mostly of metals' grain boundaries, a new search in a cell of about twice the area changed the easiest direction's value by 0.15 eV on average (8% of the mean value), and by over 0.1 eV in 7 of 12, and the other direction's by 0.13 eV on average (6% of the mean value), and by over 0.1 eV in 3 of 11. One ordered boundary or interface at 0 K isn't a real one, which is more disordered and has many routes.", "lab_check": "This sort missed its lab check, of activation energies in metals. Differences between guests in one metal were off by 0.41 eV, or 148% of their measured size. Differences between metals' self-diffusion were off by 0.50 eV, or 54% of their measured size. Most guests' measurements are of the triple product, which includes segregation, and were compared with the route's top over the guest in the perfect crystal. The median of three of our higher-energy boundaries stood for a polycrystal. Each was taken in its easiest direction, though a real polycrystal needs the harder ones too.", "clean_boundary": {"method": "r²SCAN", "crystal": "bcc", "sigma": 5, "disorientation_deg": 36.87, "energy_J_m2": 2.16, "excess_volume_A": 0.24, "work_of_separation_J_m2": 4.6, "roomiest_hole_radius_A": 2.07, "roomiest_hole_radius_in_the_bulk_A": 1.76, "repeat_in_coincidence_cells": 4, "found_by": "A search of 8,089 trials on interatomic potentials, ranked by the learned PET-MAD, varied the grains' slide, the boundary's number of atoms and its repeat, at the crystal's composition. r²SCAN relaxed the lowest candidates, and this is the lowest of those that ended soundly, or the simplest that ties with it. Another form lies within 3% of its energy."}, "doubts": ["Some of these results are doubtful; see the notes after them."], "in_the_perfect_crystal": [{"defect": "Re on a site", "searched": {"PET-MAD": {"starts": 5, "forms": 1}, "r²SCAN": {"forms": 1}}, "forms": [{"form": "A", "Re": {"neighbours_A": {"Mo": [2.72, 2.72, 2.72, 2.72, 2.72, 2.73, 2.73, 2.73, 3.14, 3.14, 3.14, 3.14, 3.14, 3.14]}, "next_atom_beyond_those_A": 4.45, "Voronoi_volume_A3": 15.6, "from_the_nearest_Mo_site_A": 0.0, "Bader_charge_e": -0.83}, "over_the_lowest_form_eV": {"r²SCAN": 0.0}}], "lowest_form_over_the_lowest_state_of_Re_here_eV": {"r²SCAN": 0.0, "PBEsol": 0.0, "RPBE": 0.0}}, {"defect": "Re in place of Mo, with one Mo vacancy", "searched": {"PET-MAD": {"starts": 25, "forms": 7, "paths": 17}, "r²SCAN": {"forms": 2, "paths": 1}}, "forms": [{"form": "A", "Re": {"neighbours_A": {"Mo": [2.69, 2.69, 2.69, 2.69, 2.75, 2.75, 2.75, 2.75, 3.14, 3.14, 3.14, 3.14, 3.18]}, "next_atom_beyond_those_A": 4.4, "Voronoi_volume_A3": 15.8, "from_the_nearest_Mo_site_A": 0.04, "Bader_charge_e": -0.88}, "emptiest_Mo_site_before_it_was_emptied": {"neighbours_A": {"Mo": [2.73, 2.73, 2.73, 2.73, 2.73, 2.73, 2.73, 2.73, 3.15, 3.15, 3.15, 3.15, 3.15, 3.15]}, "next_atom_beyond_those_A": 4.46, "Voronoi_volume_A3": 15.6}, "nearest_atom_to_that_site_now_A": 2.7, "Re_to_that_A": 3.11, "over_the_lowest_form_eV": {"r²SCAN": 0.0}}, {"form": "B", "Re": {"neighbours_A": {"Mo": [2.69, 2.7, 2.7, 2.7, 2.72, 2.72, 2.72, 3.13, 3.13, 3.13, 3.14, 3.14, 3.14]}, "next_atom_beyond_those_A": 4.44, "Voronoi_volume_A3": 16.9, "from_the_nearest_Mo_site_A": 0.01, "Bader_charge_e": -0.75}, "emptiest_Mo_site_before_it_was_emptied": {"neighbours_A": {"Mo": [2.73, 2.73, 2.73, 2.73, 2.73, 2.73, 2.73, 2.73, 3.15, 3.15, 3.15, 3.15, 3.15, 3.15]}, "next_atom_beyond_those_A": 4.46, "Voronoi_volume_A3": 15.6}, "nearest_atom_to_that_site_now_A": 2.7, "Re_to_that_A": 2.74, "over_the_lowest_form_eV": {"r²SCAN": 0.05}}], "lowest_form_over_the_lowest_state_of_Re_here_eV": {"r²SCAN": 2.89, "PBEsol": 2.83, "RPBE": 2.6}, "main_hops": [{"hop": 1, "between_forms": ["B", "B"], "atoms_that_move_A": [["Re", 2.75]], "Re_at_the_top": {"neighbours_A": {"Mo": [2.65, 2.65, 2.65, 2.65, 2.65, 2.65]}, "next_atom_beyond_those_A": 3.36, "Voronoi_volume_A3": 19.1, "Bader_charge_e": -0.56}, "top_over_its_two_ends_eV": {"r²SCAN": [1.63, 1.63]}, "top_over_the_lowest_form_eV": {"r²SCAN": 1.68}}], "lowest_route_in_any_direction": {"hops_in_a_repeat": 5, "repeat_A": 2.74, "highest_hop": 1, "migration_barrier_eV": {"r²SCAN": 1.68, "PBEsol": 1.49, "RPBE": 1.44}}}, {"defect": "Re as an interstitial, or on a site beside an interstitial Mo atom", "not_calculated": "The learned potential put this defect's forms, and any routes that it found, over 1 eV above another's."}], "at_the_boundary": [{"defect": "Re on a site", "searched": {"PET-MAD": {"starts": 43, "forms": 27}, "r²SCAN": {"forms": 10}}, "forms": [{"form": "A", "Re": {"height_A": 1.05, "neighbours_A": {"Mo": [2.59, 2.64, 2.64, 2.65, 2.69, 2.7, 2.86, 2.93, 3.04, 3.1, 3.11, 3.16, 3.3]}, "next_atom_beyond_those_A": 4.15, "Voronoi_volume_A3": 15.5, "from_the_nearest_Mo_site_A": 0.01, "Bader_charge_e": -0.84}, "over_the_lowest_form_eV": {"r²SCAN": 0.0}}, {"form": "B", "Re": {"height_A": 0.33, "neighbours_A": {"Mo": [2.51, 2.54, 2.58, 2.65, 2.71, 2.72, 2.76, 2.92, 2.95]}, "next_atom_beyond_those_A": 3.26, "Voronoi_volume_A3": 15.5, "from_the_nearest_Mo_site_A": 0.08, "Bader_charge_e": -0.77}, "over_the_lowest_form_eV": {"r²SCAN": 0.01}}, {"form": "C", "Re": {"height_A": 1.05, "neighbours_A": {"Mo": [2.59, 2.6, 2.63, 2.64, 2.68, 2.72, 2.74, 3.0, 3.02, 3.16, 3.18, 3.32]}, "next_atom_beyond_those_A": 3.66, "Voronoi_volume_A3": 15.7, "from_the_nearest_Mo_site_A": 0.08, "Bader_charge_e": -0.78}, "over_the_lowest_form_eV": {"r²SCAN": 0.04}}], "lowest_form_over_the_lowest_state_of_Re_here_eV": {"r²SCAN": 0.0, "PBEsol": 0.0, "RPBE": 0.0}}, {"defect": "Re in place of Mo, with one Mo vacancy", "searched": {"PET-MAD": {"starts": 329, "forms": 382, "paths": 1072}, "r²SCAN": {"forms": 80, "paths": 23, "further_tops_looked_at": 36}}, "forms": [{"form": "A", "Re": {"height_A": 1.07, "neighbours_A": {"Mo": [2.55, 2.59, 2.63, 2.67, 2.68, 2.82, 2.83, 2.95, 3.06, 3.11, 3.15, 3.17]}, "next_atom_beyond_those_A": 4.17, "Voronoi_volume_A3": 15.9, "from_the_nearest_Mo_site_A": 0.18, "Bader_charge_e": -0.8}, "emptiest_Mo_site_before_it_was_emptied": {"height_A": 0.29, "neighbours_A": {"Mo": [2.51, 2.57, 2.59, 2.64, 2.72, 2.76, 2.78, 2.94, 3.03]}, "next_atom_beyond_those_A": 3.26, "Voronoi_volume_A3": 15.8}, "nearest_atom_to_that_site_now_A": 1.6, "Re_to_that_A": 3.11, "host_atoms_well_off_their_sites": 3, "over_the_lowest_form_eV": {"r²SCAN": 0.0}}, {"form": "B", "Re": {"height_A": 1.07, "neighbours_A": {"Mo": [2.56, 2.6, 2.63, 2.65, 2.67, 2.82, 2.84, 2.95, 3.06, 3.1, 3.15, 3.17]}, "next_atom_beyond_those_A": 4.21, "Voronoi_volume_A3": 15.9, "from_the_nearest_Mo_site_A": 0.18, "Bader_charge_e": -0.8}, "emptiest_Mo_site_before_it_was_emptied": {"height_A": 0.29, "neighbours_A": {"Mo": [2.51, 2.57, 2.59, 2.64, 2.72, 2.76, 2.78, 2.94, 3.03]}, "next_atom_beyond_those_A": 3.26, "Voronoi_volume_A3": 15.8}, "nearest_atom_to_that_site_now_A": 1.38, "Re_to_that_A": 3.1, "host_atoms_well_off_their_sites": 2, "over_the_lowest_form_eV": {"r²SCAN": 0.04}}, {"form": "C", "Re": {"height_A": 0.67, "neighbours_A": {"Mo": [2.68, 2.69, 2.75, 2.75, 2.9, 2.9, 2.98, 3.01, 3.15, 3.19, 3.21, 3.29]}, "next_atom_beyond_those_A": 3.48, "Voronoi_volume_A3": 18.0, "from_the_nearest_Mo_site_A": 0.9, "Bader_charge_e": -0.7}, "emptiest_Mo_site_before_it_was_emptied": {"height_A": 0.29, "neighbours_A": {"Mo": [2.51, 2.57, 2.59, 2.64, 2.72, 2.76, 2.78, 2.94, 3.03]}, "next_atom_beyond_those_A": 3.26, "Voronoi_volume_A3": 15.8}, "nearest_atom_to_that_site_now_A": 1.57, "Re_to_that_A": 3.67, "host_atoms_well_off_their_sites": 2, "over_the_lowest_form_eV": {"r²SCAN": 0.48}}, {"form": "D", "Re": {"height_A": 0.04, "neighbours_A": {"Mo": [2.54, 2.55, 2.57, 2.59, 2.71, 2.74, 2.85, 3.09]}, "next_atom_beyond_those_A": 3.22, "Voronoi_volume_A3": 16.3, "from_the_nearest_Mo_site_A": 0.43, "Bader_charge_e": -0.69}, "emptiest_Mo_site_before_it_was_emptied": {"height_A": 1.01, "neighbours_A": {"Mo": [2.57, 2.58, 2.64, 2.65, 2.72, 2.75, 2.8, 3.01, 3.05, 3.17, 3.19]}, "next_atom_beyond_those_A": 3.34, "Voronoi_volume_A3": 16.0}, "nearest_atom_to_that_site_now_A": 1.96, "Re_to_that_A": 3.66, "over_the_lowest_form_eV": {"r²SCAN": 1.3}}, {"form": "E", "Re": {"height_A": 1.42, "neighbours_A": {"Mo": [2.62, 2.62, 2.76, 2.77, 2.81, 2.83, 2.93, 3.07, 3.1, 3.16, 3.16, 3.21, 3.3]}, "next_atom_beyond_those_A": 3.73, "Voronoi_volume_A3": 17.1, "from_the_nearest_Mo_site_A": 0.05, "Bader_charge_e": -0.72}, "emptiest_Mo_site_before_it_was_emptied": {"height_A": 1.03, "neighbours_A": {"Mo": [2.55, 2.63, 2.65, 2.65, 2.7, 2.73, 2.8, 3.05, 3.08, 3.13, 3.19, 3.26, 3.33]}, "next_atom_beyond_those_A": 4.12, "Voronoi_volume_A3": 15.8}, "nearest_atom_to_that_site_now_A": 2.43, "Re_to_that_A": 3.29, "over_the_lowest_form_eV": {"r²SCAN": 1.47}}, {"form": "F", "Re": {"height_A": 0.52, "neighbours_A": {"Mo": [2.49, 2.55, 2.55, 2.61, 2.64, 2.76, 2.82, 2.83, 2.87]}, "next_atom_beyond_those_A": 3.54, "Voronoi_volume_A3": 16.2, "from_the_nearest_Mo_site_A": 0.69, "Bader_charge_e": -0.75}, "emptiest_Mo_site_before_it_was_emptied": {"height_A": 1.05, "neighbours_A": {"Mo": [2.58, 2.65, 2.65, 2.66, 2.69, 2.72, 2.86, 2.94, 3.05, 3.11, 3.13, 3.18, 3.3]}, "next_atom_beyond_those_A": 4.13, "Voronoi_volume_A3": 15.7}, "nearest_atom_to_that_site_now_A": 2.34, "Re_to_that_A": 2.34, "host_atoms_well_off_their_sites": 1, "over_the_lowest_form_eV": {"r²SCAN": 1.89}}, {"form": "G", "Re": {"height_A": 0.43, "neighbours_A": {"Mo": [2.55, 2.55, 2.61, 2.61, 2.64, 2.67, 2.83, 2.87, 3.12]}, "next_atom_beyond_those_A": 3.54, "Voronoi_volume_A3": 17.4, "from_the_nearest_Mo_site_A": 0.55, "Bader_charge_e": -0.68}, "emptiest_Mo_site_before_it_was_emptied": {"height_A": 1.48, "neighbours_A": {"Mo": [2.7, 2.71, 2.72, 2.8, 2.8, 2.82, 2.87, 3.15, 3.2, 3.26, 3.27, 3.29, 3.33, 3.33]}, "next_atom_beyond_those_A": 3.55, "Voronoi_volume_A3": 17.6}, "nearest_atom_to_that_site_now_A": 2.65, "Re_to_that_A": 2.81, "over_the_lowest_form_eV": {"r²SCAN": 2.24}}, {"form": "H", "Re": {"height_A": 1.54, "neighbours_A": {"Mo": [2.66, 2.74, 2.74, 2.74, 2.76, 2.79, 2.99, 3.11, 3.15, 3.2, 3.24, 3.36, 3.36]}, "next_atom_beyond_those_A": 3.56, "Voronoi_volume_A3": 18.4, "from_the_nearest_Mo_site_A": 0.07, "Bader_charge_e": -0.7}, "emptiest_Mo_site_before_it_was_emptied": {"height_A": 1.48, "neighbours_A": {"Mo": [2.7, 2.71, 2.72, 2.8, 2.8, 2.82, 2.87, 3.15, 3.2, 3.26, 3.27, 3.29, 3.33, 3.33]}, "next_atom_beyond_those_A": 3.55, "Voronoi_volume_A3": 17.6}, "nearest_atom_to_that_site_now_A": 2.65, "Re_to_that_A": 3.41, "over_the_lowest_form_eV": {"r²SCAN": 2.51}}], "main_hops": [{"hop": 1, "between_forms": ["D", "F"], "atoms_that_move_A": [["Mo", 2.36], ["Re", 1.06], ["Mo", 1.02]], "Re_at_the_top": {"height_A": 0.13, "neighbours_A": {"Mo": [2.53, 2.55, 2.58, 2.61, 2.63]}, "next_atom_beyond_those_A": 2.94, "Voronoi_volume_A3": 16.3, "Bader_charge_e": -0.71}, "top_over_its_two_ends_eV": {"r²SCAN": [1.02, 0.43]}, "top_over_the_lowest_form_eV": {"r²SCAN": 2.32}}, {"hop": 2, "between_forms": ["C", "G"], "atoms_that_move_A": [["Re", 2.22], ["Mo", 1.24]], "Re_at_the_top": {"height_A": 0.31, "neighbours_A": {"Mo": [2.52, 2.55, 2.58, 2.61, 2.7, 2.88, 2.99, 3.13]}, "next_atom_beyond_those_A": 3.37, "Voronoi_volume_A3": 18.9, "Bader_charge_e": -0.62}, "top_over_its_two_ends_eV": {"r²SCAN": [2.17, 0.41]}, "top_over_the_lowest_form_eV": {"r²SCAN": 2.65}}, {"hop": 3, "between_forms": ["E", "H"], "atoms_that_move_A": [["Mo", 2.61], ["Mo", 0.91], ["Mo", 0.91], ["Mo", 0.9]], "Mo_at_the_top": {"height_A": 1.05, "neighbours_A": {"Mo": [2.52, 2.58, 2.78, 2.81, 2.83, 2.93, 2.97, 3.13], "Re": [2.99]}, "next_atom_beyond_those_A": 3.5, "Voronoi_volume_A3": 19.3, "Bader_charge_e": 0.06}, "top": "A saddle that converged only to 0.20 eV/Å.", "top_over_its_two_ends_eV": {"r²SCAN": [1.38, 0.34]}, "top_over_the_lowest_form_eV": {"r²SCAN": 2.84}}], "lowest_route_along_[001]": {"hops_in_a_repeat": 26, "repeat_A": {"[001]": 12.6, "[1-20]": 0.0}, "highest_hop": 1, "migration_barrier_eV": {"r²SCAN": 2.32, "PBEsol": 2.31, "RPBE": 2.2}}, "lowest_route_along_[1-20]": {"hops_in_a_repeat": 43, "repeat_A": {"[001]": 12.6, "[1-20]": 7.04}, "highest_hop": 3, "migration_barrier_eV": {"r²SCAN": 2.84, "PBEsol": 2.85, "RPBE": 2.68}}}, {"defect": "Re as an interstitial, or on a site beside an interstitial Mo atom", "searched": {"PET-MAD": {"starts": 337, "forms": 193, "paths": 1075}, "r²SCAN": {"forms": 23, "paths": 16, "further_tops_looked_at": 15}}, "forms": [{"form": "A", "Re": {"height_A": 0.61, "neighbours_A": {"Mo": [2.57, 2.58, 2.58, 2.6, 2.6, 2.61, 2.71, 2.72, 2.95, 2.98, 3.12]}, "next_atom_beyond_those_A": 4.11, "Voronoi_volume_A3": 14.4, "from_the_nearest_Mo_site_A": 0.49, "Bader_charge_e": -0.82}, "Mo_atom_farthest_off_a_site": {"height_A": 0.19, "neighbours_A": {"Mo": [2.31, 2.45, 2.48, 2.71, 2.77], "Re": [2.6]}, "next_atom_beyond_those_A": 3.08, "Voronoi_volume_A3": 15.6, "from_the_nearest_Mo_site_A": 1.73}, "Re_to_that_A": 2.6, "host_atoms_well_off_their_sites": 1, "over_the_lowest_form_eV": {"r²SCAN": 0.0}}, {"form": "B", "Re": {"height_A": 0.61, "neighbours_A": {"Mo": [2.56, 2.58, 2.59, 2.61, 2.61, 2.61, 2.71, 2.71, 2.95, 2.98, 3.13]}, "next_atom_beyond_those_A": 4.09, "Voronoi_volume_A3": 14.4, "from_the_nearest_Mo_site_A": 0.75, "Bader_charge_e": -0.82}, "Mo_atom_farthest_off_a_site": {"height_A": 0.18, "neighbours_A": {"Mo": [2.31, 2.42, 2.51, 2.72, 2.78], "Re": [2.61]}, "next_atom_beyond_those_A": 3.04, "Voronoi_volume_A3": 15.6, "from_the_nearest_Mo_site_A": 1.69}, "Re_to_that_A": 2.61, "host_atoms_well_off_their_sites": 1, "over_the_lowest_form_eV": {"r²SCAN": 0.04}}, {"form": "C", "Re": {"height_A": 0.6, "neighbours_A": {"Mo": [2.56, 2.57, 2.59, 2.6, 2.61, 2.62, 2.69, 2.73, 2.95, 2.97, 3.13]}, "next_atom_beyond_those_A": 4.09, "Voronoi_volume_A3": 14.4, "from_the_nearest_Mo_site_A": 1.06, "Bader_charge_e": -0.82}, "Mo_atom_farthest_off_a_site": {"height_A": 0.19, "neighbours_A": {"Mo": [2.31, 2.43, 2.5, 2.71, 2.78], "Re": [2.6]}, "next_atom_beyond_those_A": 3.06, "Voronoi_volume_A3": 15.6, "from_the_nearest_Mo_site_A": 1.66}, "Re_to_that_A": 2.6, "host_atoms_well_off_their_sites": 3, "over_the_lowest_form_eV": {"r²SCAN": 0.11}}, {"form": "D", "Re": {"height_A": 0.0, "neighbours_A": {"Mo": [2.33, 2.33, 2.57, 2.58, 2.76, 2.76, 2.91, 2.91, 2.92, 2.93]}, "next_atom_beyond_those_A": 3.82, "Voronoi_volume_A3": 14.3, "from_the_nearest_Mo_site_A": 1.67, "Bader_charge_e": -0.92}, "over_the_lowest_form_eV": {"r²SCAN": 0.26}}, {"form": "E", "Re": {"height_A": 0.0, "neighbours_A": {"Mo": [2.33, 2.33, 2.57, 2.58, 2.76, 2.76, 2.91, 2.91, 2.93, 2.93]}, "next_atom_beyond_those_A": 3.8, "Voronoi_volume_A3": 14.4, "from_the_nearest_Mo_site_A": 1.68, "Bader_charge_e": -0.91}, "over_the_lowest_form_eV": {"r²SCAN": 0.26}}, {"form": "F", "Re": {"height_A": 2.16, "neighbours_A": {"Mo": [2.33, 2.46, 2.53, 2.62, 2.68, 2.7, 2.84, 2.92]}, "next_atom_beyond_those_A": 3.0, "Voronoi_volume_A3": 14.6, "from_the_nearest_Mo_site_A": 0.72, "Bader_charge_e": -0.82}, "Mo_atom_farthest_off_a_site": {"height_A": 0.04, "neighbours_A": {"Re": [2.33], "Mo": [2.37, 2.6, 2.6, 2.73, 2.82, 2.88]}, "next_atom_beyond_those_A": 2.94, "Voronoi_volume_A3": 15.0, "from_the_nearest_Mo_site_A": 1.62}, "Re_to_that_A": 2.33, "host_atoms_well_off_their_sites": 1, "over_the_lowest_form_eV": {"r²SCAN": 0.37}}, {"form": "G", "Re": {"height_A": 1.17, "neighbours_A": {"Mo": [2.58, 2.61, 2.62, 2.65, 2.81, 2.81, 2.81, 2.87, 3.01, 3.03, 3.06, 3.11, 3.21]}, "next_atom_beyond_those_A": 3.97, "Voronoi_volume_A3": 15.4, "from_the_nearest_Mo_site_A": 0.16, "Bader_charge_e": -0.78}, "Mo_atom_farthest_off_a_site": {"height_A": 0.06, "neighbours_A": {"Mo": [2.3, 2.35]}, "next_atom_beyond_those_A": 2.61, "Voronoi_volume_A3": 14.8, "from_the_nearest_Mo_site_A": 1.56}, "Re_to_that_A": 2.81, "host_atoms_well_off_their_sites": 1, "over_the_lowest_form_eV": {"r²SCAN": 0.42}}, {"form": "H", "Re": {"height_A": 0.04, "neighbours_A": {"Mo": [2.32, 2.53, 2.53, 2.55, 2.56]}, "next_atom_beyond_those_A": 2.95, "Voronoi_volume_A3": 15.8, "from_the_nearest_Mo_site_A": 1.56, "Bader_charge_e": -0.73}, "host_atoms_well_off_their_sites": 1, "over_the_lowest_form_eV": {"r²SCAN": 0.51}}], "main_hops": [{"hop": 1, "between_forms": ["one that isn't listed", "one that isn't listed"], "atoms_that_move_A": [["Re", 1.57]], "Re_at_the_top": {"height_A": 0.01, "neighbours_A": {"Mo": [2.31, 2.42, 2.56, 2.6, 2.65]}, "next_atom_beyond_those_A": 2.92, "Voronoi_volume_A3": 15.5, "Bader_charge_e": -0.77}, "top_over_the_lowest_form_eV": {"r²SCAN": 0.55}}, {"hop": 2, "between_forms": ["one that isn't listed", "H"], "atoms_that_move_A": [["Re", 1.61], ["Mo", 0.81]], "Re_at_the_top": {"height_A": 0.0, "neighbours_A": {"Mo": [2.31, 2.41, 2.56, 2.6, 2.65, 2.9]}, "next_atom_beyond_those_A": 2.98, "Voronoi_volume_A3": 15.4, "Bader_charge_e": -0.77}, "top_over_the_lowest_form_eV": {"r²SCAN": 0.57}}, {"hop": 3, "between_forms": ["one that isn't listed", "one that isn't listed"], "atoms_that_move_A": [["Re", 1.78], ["Mo", 0.87]], "Re_at_the_top": {"height_A": 0.11, "neighbours_A": {"Mo": [2.33, 2.36, 2.56, 2.58, 2.79, 2.83, 2.84, 2.92]}, "next_atom_beyond_those_A": 3.13, "Voronoi_volume_A3": 15.2, "Bader_charge_e": -0.8}, "top_over_the_lowest_form_eV": {"r²SCAN": 0.57}}, {"hop": 4, "between_forms": ["E", "H"], "atoms_that_move_A": [["Re", 2.42]], "Re_at_the_top": {"height_A": 0.11, "neighbours_A": {"Mo": [2.33, 2.36, 2.57, 2.58, 2.81, 2.82, 2.85, 2.92]}, "next_atom_beyond_those_A": 3.13, "Voronoi_volume_A3": 15.2, "Bader_charge_e": -0.8}, "top_over_its_two_ends_eV": {"r²SCAN": [0.33, 0.08]}, "top_over_the_lowest_form_eV": {"r²SCAN": 0.59}}, {"hop": 5, "between_forms": ["G", "G"], "atoms_that_move_A": [["Mo", 2.87], ["Mo", 2.76], ["Mo", 2.69]], "Mo_at_the_top": {"height_A": 0.79, "neighbours_A": {"Mo": [2.34, 2.46, 2.54, 2.81, 2.96, 2.96], "Re": [2.59]}, "next_atom_beyond_those_A": 3.04, "Voronoi_volume_A3": 15.7, "Bader_charge_e": -0.02}, "top_over_its_two_ends_eV": {"r²SCAN": [1.37, 1.37]}, "top_over_the_lowest_form_eV": {"r²SCAN": 1.8}}, {"hop": 6, "between_forms": ["D", "F"], "atoms_that_move_A": [["Re", 3.08], ["Mo", 1.64]], "Re_at_the_top": {"height_A": 1.01, "neighbours_A": {"Mo": [2.36, 2.43, 2.48, 2.56, 2.59, 2.6, 2.78, 2.9]}, "next_atom_beyond_those_A": 3.65, "Voronoi_volume_A3": 14.5, "Bader_charge_e": -0.88}, "top_over_its_two_ends_eV": {"r²SCAN": [1.57, 1.47]}, "top_over_the_lowest_form_eV": {"r²SCAN": 1.84}}], "lowest_route_along_[001]": {"highest_hop": 4, "migration_barrier_eV": {"r²SCAN": 0.59, "PBEsol": 0.62, "RPBE": 0.57}}, "lowest_route_along_[1-20]": {"hops_in_a_repeat": 16, "repeat_A": {"[001]": 0.0, "[1-20]": 7.04}, "highest_hop": 6, "migration_barrier_eV": {"r²SCAN": 1.84, "PBEsol": 1.78, "RPBE": 1.7}}}], "result": {"in the perfect crystal": {"carried_in_r²SCAN_by": "Re in place of Mo, with one Mo vacancy", "activation_energy_eV": {"r²SCAN": 4.57, "PBEsol": 4.31, "RPBE": 4.05}}, "along [001]": {"carried_in_r²SCAN_by": "Re as an interstitial, or on a site beside an interstitial Mo atom", "activation_energy_eV": {"r²SCAN": 2.43, "PBEsol": 2.47, "RPBE": 2.27}}, "along [1-20]": {"carried_in_r²SCAN_by": "Re in place of Mo, with one Mo vacancy", "activation_energy_eV": {"r²SCAN": 3.45, "PBEsol": 3.41, "RPBE": 3.15}}, "segregation_energy_eV_negative_if_bound": {"r²SCAN": -0.3, "PBEsol": -0.31, "RPBE": -0.3}, "easiest_top_over_the_lowest_state_in_the_perfect_crystal_eV": {"r²SCAN": 2.13, "PBEsol": 2.16, "RPBE": 1.97}, "easiest_direction_less_the_perfect_crystal_eV": {"r²SCAN": -2.14, "PBEsol": -1.85, "RPBE": -1.77}, "agreement": "The methods agree on the sign. In r²SCAN, PBEsol and RPBE the activation energy is lower along the boundary. They span 0.37 eV, or 17% of the largest.", "with_the_segregation_energy_counted": {"about": "That difference plus the segregation energy is the change in the activation energy of the flux of Re, while it's dilute and in equilibrium with the perfect crystal. A strongly bound one soon fills its sites, and then gains less.", "easiest_direction_less_the_perfect_crystal_eV": {"r²SCAN": -2.44, "PBEsol": -2.15, "RPBE": -2.07}, "agreement": "The methods agree on the sign. In r²SCAN, PBEsol and RPBE that flux has a lower activation energy along the boundary. They span 0.37 eV, or 15% of the largest."}, "log10_rates": {"about": "The common logarithm of (kT/h) exp(−E/kT), per second, with that activation energy as E. The prefactor is assumed, and entropies and correlation are left out, so it may be off by a few powers of ten.", "at_100_C": {"easiest direction": {"r²SCAN": -19.9, "PBEsol": -20.5, "RPBE": -17.8, "spread": 2.7}, "perfect crystal": {"r²SCAN": -48.8, "PBEsol": -45.3, "RPBE": -41.8, "spread": 7.0}}, "at_400_C": {"easiest direction": {"r²SCAN": -5.0, "PBEsol": -5.3, "RPBE": -3.8, "spread": 1.5}, "perfect crystal": {"r²SCAN": -21.1, "PBEsol": -19.1, "RPBE": -17.2, "spread": 3.9}}}}, "structures": {"of": "Re as an interstitial, or on a site beside an interstitial Mo atom, at the boundary, relaxed in r²SCAN", "cell_A": [[12.6031, 0.0, 0.0], [0.0, 7.0453, 0.0], [0.0, 0.0, 26.1918]], "boundary_at_z_A": 13.1, "symbols": "Mo Mo Mo Mo Mo Mo Mo Mo Mo Mo Mo Mo Mo Mo Mo Mo Mo Mo Mo Mo Mo Mo Mo Mo Mo Mo Mo Mo Mo Mo Mo Mo Mo Mo Mo Mo Mo Mo Mo Mo Mo Mo Mo Mo Mo Mo Mo Mo Mo Mo Mo Mo Mo Mo Mo Mo Mo Mo Mo Mo Mo Mo Mo Mo Mo Mo Mo Mo Mo Mo Mo Mo Mo Mo Mo Mo Mo Mo Mo Mo Mo Mo Mo Mo Mo Mo Mo Mo Mo Mo Mo Mo Mo Mo Mo Mo Mo Mo Mo Mo Mo Mo Mo Mo Mo Mo Mo Mo Mo Mo Mo Mo Mo Mo Mo Mo Mo Mo Mo Mo Mo Mo Mo Mo Mo Mo Mo Mo Mo Mo Mo Mo Mo Mo Mo Mo Mo Mo Mo Mo Mo Mo Mo Mo Mo Mo Re", "lowest_form_A": [[9.45, 1.68, 0.0], [4.4, 1.76, 0.13], [6.96, 1.77, 0.29], [11.81, 4.15, 1.01], [2.4, 4.18, 1.03], [8.64, 4.18, 1.04], [5.54, 4.22, 1.05], [0.78, 6.44, 1.41], [10.29, 6.4, 1.43], [3.93, 6.38, 1.48], [7.13, 6.35, 1.51], [11.78, 6.35, 24.68], [2.38, 6.38, 24.72], [8.61, 6.4, 24.76], [5.52, 6.44, 24.79], [0.76, 4.22, 25.15], [10.26, 4.18, 25.15], [3.9, 4.18, 25.16], [7.09, 4.15, 25.18], [11.94, 1.77, 25.9], [1.9, 1.76, 26.06], [11.81, 1.41, 2.26], [2.43, 1.4, 2.35], [8.66, 1.38, 2.44], [5.54, 1.38, 2.47], [0.81, 3.5, 2.99], [10.24, 3.51, 3.02], [3.98, 3.52, 3.05], [7.1, 3.52, 3.08], [11.83, 5.65, 3.64], [2.38, 5.65, 3.66], [8.68, 5.64, 3.72], [5.53, 5.64, 3.73], [0.8, 0.67, 4.36], [10.26, 0.67, 4.4], [3.96, 0.68, 4.42], [7.11, 0.68, 4.46], [11.82, 2.81, 5.07], [2.38, 2.81, 5.09], [8.68, 2.81, 5.16], [5.54, 2.82, 5.18], [0.8, 4.9, 5.74], [10.25, 4.91, 5.79], [3.96, 4.92, 5.81], [7.11, 4.92, 5.85], [11.82, 7.02, 6.45], [2.38, -0.03, 6.47], [8.67, 7.02, 6.55], [5.54, -0.02, 6.56], [0.8, 2.07, 7.14], [10.23, 2.08, 7.21], [3.97, 2.09, 7.22], [7.1, 2.09, 7.27], [11.82, 4.18, 7.85], [2.38, 4.18, 7.86], [8.67, 4.19, 7.95], [5.54, 4.19, 7.96], [0.8, 6.26, 8.47], [10.23, 6.31, 8.6], [3.98, 6.31, 8.62], [7.1, 6.33, 8.69], [11.77, 1.37, 9.22], [2.44, 1.36, 9.22], [8.67, 1.36, 9.4], [5.54, 1.36, 9.42], [0.79, 3.46, 9.89], [10.27, 3.47, 10.02], [3.93, 3.47, 10.02], [7.1, 3.5, 10.06], [11.8, 5.58, 10.56], [2.41, 5.57, 10.56], [8.74, 5.61, 10.76], [5.48, 5.61, 10.79], [0.81, 0.62, 10.99], [10.24, 0.62, 11.64], [3.96, 0.62, 11.65], [7.09, 0.61, 11.69], [11.84, 2.74, 12.06], [2.34, 2.74, 12.06], [8.69, 2.89, 12.07], [5.49, 2.89, 12.08], [0.75, 7.4, 13.28], [10.91, 5.36, 13.1], [3.22, 5.38, 13.12], [8.35, 5.36, 13.3], [5.76, 5.36, 13.35], [0.78, 2.97, 14.22], [10.17, 2.96, 14.15], [3.98, 2.96, 14.15], [7.08, 2.91, 14.14], [11.52, 0.77, 14.86], [2.62, 0.77, 14.86], [8.61, 0.72, 14.57], [5.54, 0.74, 14.59], [0.77, 5.65, 15.35], [10.14, 5.68, 15.57], [4.0, 5.68, 15.58], [7.08, 5.7, 15.62], [11.77, 3.6, 16.2], [2.38, 3.6, 16.21], [8.62, 3.57, 16.21], [5.52, 3.57, 16.21], [0.77, 1.42, 16.83], [10.18, 1.46, 16.91], [3.96, 1.46, 16.92], [7.07, 1.45, 16.88], [11.8, 6.39, 17.58], [2.34, 6.39, 17.58], [8.64, 6.4, 17.6], [5.51, 6.4, 17.61], [0.77, 4.27, 18.24], [10.22, 4.27, 18.3], [3.93, 4.27, 18.32], [7.07, 4.26, 18.34], [11.8, 2.15, 18.96], [2.35, 2.15, 18.97], [8.64, 2.15, 18.99], [5.5, 2.15, 19.0], [0.77, 0.03, 19.64], [10.22, 7.08, 19.68], [3.92, 0.04, 19.7], [7.07, 7.08, 19.72], [11.8, 4.97, 20.37], [2.35, 4.97, 20.38], [8.64, 4.97, 20.41], [5.5, 4.97, 20.42], [0.77, 2.87, 21.03], [10.22, 2.86, 21.06], [3.92, 2.86, 21.08], [7.07, 2.86, 21.12], [11.8, 0.72, 21.75], [2.35, 0.72, 21.77], [8.63, 0.72, 21.8], [5.5, 0.72, 21.81], [0.77, 5.68, 22.47], [10.22, 5.68, 22.5], [3.92, 5.68, 22.52], [7.07, 5.69, 22.56], [11.82, 3.54, 23.12], [2.33, 3.55, 23.14], [8.66, 3.54, 23.17], [5.49, 3.54, 23.18], [0.77, 1.4, 23.72], [10.24, 1.4, 23.75], [3.87, 1.42, 23.83], [7.08, 1.43, 23.93], [0.78, 4.92, 12.49]], "top_of_the_easiest_route_A": [[9.45, 1.68, 0.0], [4.4, 1.76, 0.13], [6.96, 1.77, 0.29], [11.81, 4.15, 1.01], [2.4, 4.18, 1.03], [8.64, 4.18, 1.04], [5.54, 4.22, 1.05], [0.78, 6.44, 1.41], [10.29, 6.4, 1.43], [3.93, 6.38, 1.48], [7.13, 6.35, 1.51], [11.78, 6.35, 24.68], [2.38, 6.38, 24.72], [8.61, 6.4, 24.76], [5.52, 6.44, 24.79], [0.76, 4.22, 25.15], [10.26, 4.18, 25.15], [3.9, 4.18, 25.16], [7.09, 4.15, 25.18], [11.94, 1.77, 25.9], [1.9, 1.76, 26.06], [11.84, 1.43, 2.27], [2.44, 1.42, 2.36], [8.68, 1.4, 2.43], [5.54, 1.4, 2.46], [0.83, 3.54, 3.02], [10.26, 3.54, 3.03], [3.99, 3.55, 3.05], [7.11, 3.54, 3.06], [11.86, 5.69, 3.65], [2.39, 5.69, 3.68], [8.71, 5.68, 3.69], [5.55, 5.67, 3.7], [0.83, 0.72, 4.39], [10.3, 0.72, 4.4], [3.96, 0.72, 4.41], [7.14, 0.71, 4.42], [11.87, 2.86, 5.1], [2.4, 2.86, 5.12], [8.72, 2.86, 5.12], [5.56, 2.86, 5.14], [0.84, 4.97, 5.8], [10.3, 4.97, 5.8], [3.98, 4.97, 5.8], [7.15, 4.97, 5.8], [11.88, 7.08, 6.5], [2.4, 0.03, 6.52], [8.74, 7.08, 6.51], [5.56, 0.04, 6.49], [0.84, 2.15, 7.22], [10.31, 2.14, 7.22], [3.98, 2.15, 7.2], [7.16, 2.15, 7.2], [11.88, 4.26, 7.91], [2.42, 4.27, 7.92], [8.74, 4.25, 7.88], [5.58, 4.27, 7.86], [0.85, 6.39, 8.62], [10.32, 6.39, 8.61], [3.99, 6.39, 8.58], [7.17, 6.4, 8.58], [11.86, 1.44, 9.32], [2.43, 1.43, 9.31], [8.74, 1.45, 9.34], [5.63, 1.47, 9.23], [0.84, 3.58, 10.02], [10.28, 3.56, 10.01], [4.03, 3.6, 9.96], [7.17, 3.57, 9.97], [11.8, 5.68, 10.7], [2.45, 5.66, 10.75], [8.72, 5.7, 10.58], [5.64, 5.69, 10.58], [0.73, 0.71, 11.45], [10.3, 0.73, 11.62], [4.29, 0.77, 11.26], [7.22, 0.73, 11.58], [11.82, 2.93, 12.05], [2.49, 2.9, 11.95], [8.68, 2.93, 12.06], [5.62, 2.91, 12.0], [-0.45, 5.34, 13.26], [9.69, 5.44, 12.98], [2.07, 4.92, 13.53], [7.15, 5.34, 12.82], [4.64, 5.23, 12.98], [0.77, 2.71, 14.15], [10.26, 2.91, 14.12], [3.9, 2.74, 14.13], [7.06, 2.89, 14.11], [11.72, 0.66, 14.59], [2.16, 0.65, 15.22], [8.58, 0.63, 14.54], [5.44, 0.6, 14.54], [0.67, 5.58, 15.66], [10.2, 5.63, 15.51], [3.84, 5.6, 15.53], [7.0, 5.61, 15.39], [11.77, 3.49, 16.19], [2.3, 3.48, 16.26], [8.61, 3.51, 16.14], [5.44, 3.49, 16.15], [0.64, 1.4, 17.01], [10.15, 1.37, 16.81], [3.92, 1.37, 16.94], [7.03, 1.36, 16.78], [11.72, 6.32, 17.6], [2.32, 6.27, 17.7], [8.59, 6.34, 17.53], [5.46, 6.32, 17.55], [0.72, 4.19, 18.34], [10.16, 4.2, 18.27], [3.9, 4.19, 18.3], [7.04, 4.2, 18.25], [11.73, 2.1, 18.99], [2.32, 2.08, 19.03], [8.6, 2.1, 18.94], [5.49, 2.09, 18.97], [0.73, -0.02, 19.72], [10.16, 7.03, 19.66], [3.92, -0.02, 19.71], [7.04, 7.03, 19.66], [11.75, 4.93, 20.39], [2.33, 4.91, 20.43], [8.6, 4.92, 20.37], [5.48, 4.92, 20.39], [0.74, 2.82, 21.07], [10.17, 2.82, 21.05], [3.91, 2.81, 21.09], [7.04, 2.82, 21.07], [11.76, 0.68, 21.77], [2.34, 0.68, 21.79], [8.61, 0.68, 21.77], [5.49, 0.68, 21.8], [0.75, 5.64, 22.5], [10.19, 5.65, 22.49], [3.92, 5.65, 22.52], [7.05, 5.66, 22.52], [11.79, 3.51, 23.13], [2.32, 3.51, 23.16], [8.64, 3.52, 23.16], [5.48, 3.52, 23.17], [0.75, 1.37, 23.74], [10.22, 1.39, 23.75], [3.86, 1.4, 23.84], [7.07, 1.41, 23.92], [2.75, 0.31, 12.99]]}, "notes_on_the_results": {"doubts": ["For Re in place of Mo, with one Mo vacancy, at the boundary: in this narrow cell it can travel through its periodic image, by a closed row of displaced atoms or by leaving a part of itself behind, which is no lone defect's route. Such forms, and the hops whose proposed paths do so, were set aside. ", "For Re in place of Mo, with one Mo vacancy, at the boundary: its highest hop along [1-20] moves 4 atoms at once, by 5.3 Å in all, in a cell only 7.0 Å wide, so its barrier may depend on that width."]}, "run_times": ["search for forms and paths on the learned potential PET-MAD, 38 runs (127 to 147 atoms): 3 to 3,025 s each on 8 vCPUs (AMD EPYC, Intel Xeon).", "search for forms and paths on the learned potential PET-MAD, 3 runs (145 to 147 atoms): 4,441 to 5,658 s each on 16 vCPUs (AMD EPYC, Intel Xeon).", "force constants on the learned potential PET-MAD, from which DFT's optimiser starts, 47 runs (145 to 147 atoms): 31 to 415 s each on 8 vCPUs (AMD EPYC, AMD EPYC 9755, Intel Xeon).", "r²SCAN relaxations of forms, paths and saddles in the DFT code, 52 runs (145 to 147 atoms): 13 to 464 s each on one H100.", "r²SCAN single point, with a search for lower electronic states, in the DFT code, 32 runs (127 to 147 atoms): 36 to 61 s each on one H100.", "PBEsol stresses of the perfect crystal, for its lattice, in the DFT code (1 atoms): 5 s on 16 vCPUs (AMD EPYC).", "PBEsol single point, with a search for lower electronic states, in the DFT code, 17 runs (127 to 147 atoms): 22 to 32 s each on one H100.", "RPBE stresses of the perfect crystal, for its lattice, in the DFT code (1 atoms): 4 s on 16 vCPUs (AMD EPYC).", "RPBE single point, with a search for lower electronic states, in the DFT code, 17 runs (127 to 147 atoms): 18 to 35 s each on one H100.", "r²SCAN relaxations of forms, paths and saddles in the DFT code, 5 runs (127 to 145 atoms): 385 to 12,157 s each on 8 vCPUs (AMD EPYC 9755).", "r²SCAN single point, with a search for lower electronic states, in the DFT code (146 atoms): 46 s on one H200.", "r²SCAN single point, with a search for lower electronic states, in the DFT code (128 atoms): 265 s on 16 vCPUs (AMD EPYC).", "PBEsol single point, with a search for lower electronic states, in the DFT code (128 atoms): 200 s on 16 vCPUs (AMD EPYC).", "RPBE single point, with a search for lower electronic states, in the DFT code (128 atoms): 136 s on 16 vCPUs (AMD EPYC)."]}